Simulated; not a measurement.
{"formula": "TiAl2Ge", "space_group": "I4/mmm", "property": "electric field gradients and quadrupole couplings", "method": {"name": "r²SCAN", "program": "dft", "known_error": "In our tests on 74 crystals, 83 quadrupole couplings of various elements lay typically 10% from the measured ones, and within 25% four times in five, though small ones can be far off."}, "notes": ["The gradients are for atoms at rest. Vzz is the tensor's principal value of largest size. A coupling is the size of eQVzz/h, for the isotope's tabulated quadrupole moment Q (Stone, IAEA, INDC(NDS)-0833, 2021)."], "caution": "Some of these results are doubtful; see the notes after them.", "values": {"sites": {"Ti": {"Vzz_1e21_V_per_m2": -4.03, "asymmetry": 0.0, "isotope": "49Ti", "quadrupole_coupling_size_MHz": 24.0, "highest_NQR_line_MHz": 5.15}, "Al": {"Vzz_1e21_V_per_m2": 0.55, "asymmetry": 0.0, "Vzz_axis": "along c", "isotope": "27Al", "quadrupole_coupling_size_MHz": 1.96, "highest_NQR_line_MHz": 0.589}, "Ge": {"Vzz_1e21_V_per_m2": 16.0, "asymmetry": 0.0, "isotope": "73Ge", "quadrupole_coupling_size_MHz": 75.8, "highest_NQR_line_MHz": 12.6}}}, "structure": {"cell": {"a": 3.769, "c": 8.724}, "sites": [["Ti", "2a", 0, 0, 0], ["Al", "4d", 0, 0.5, 0.25], ["Ge", "2b", 0, 0, 0.5]], "relaxed_in": "r²SCAN", "starting_structure": "a calculated one from the Alexandria database"}, "ground_state": {"method": "r²SCAN", "program": "dft", "energy_above_hull_meV_per_atom": 25, "magnetic_order": "none"}, "notes_on_the_results": {"notes": ["By Löwdin's projections, Al's p orbital along the axis of Vzz holds 0.75 electrons, and the two across it 0.74 each on average. These counts move charge from anions to cations, so they compare only between sites with like neighbours, and to about 0.03 electron. In our tests an imbalance of under 0.2 electron followed the gradient poorly.", "At Ti and Ge, a coarser mesh of k-points may change the gradient by up to a quarter, or by 0.04 × 10²¹ V/m² where it is small."]}, "run_times": {"this_property": ["r²SCAN single point with electric field gradients (4 atoms, 16,200 k-points): 10 s on 16 vCPUs (AMD EPYC).", "r²SCAN single point with electric field gradients (4 atoms, 6,912 k-points): 18 s on 4 vCPUs (AMD EPYC).", "r²SCAN single point (4 atoms, 3,888 k-points): 16 s on 4 vCPUs (AMD EPYC).", "Together these used 4.9 vCPU-minutes."]}}